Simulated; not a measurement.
{"formula": "Mg(H2SO4)2(HSO4)2", "space_group": "P2_1/c", "property": "orbital make-up of the electronic states", "method": {"name": "r²SCAN+rVV10, with Löwdin's projections of the states", "program": "our DFT code", "known_error": "In our tests on 61 crystals, our DFT code and VASP agreed within 0.05 eV on a centre and 1 point on a share nine times in ten, but another choice of orbitals often changes a share by 10 to 60% of itself, and typically moves a centre by 0.1 eV, or by 0.3 for an early metal's d and 0.7 for a metal's p."}, "notes": ["Our DFT code projects the states on free atoms' orbitals, made orthogonal by Löwdin's method, and our own script averages over energy, so counts and shares are approximate.", "A shell's centre is the mean energy of the middle 80% of its filled states, over all its element's atoms, and its marks are the means around their 10% and 90% points. Its count includes its share of the bonds, so a formally empty shell has one too.", "Energies are from the valence-band top, and states are counted down to −12 eV. A shell may have gaps between its marks, so its centre is a mean and needn't be a level. Weight in a distant band can pull a mark far out, and the centre too.", "The shares of the highest filled and the lowest empty state are means over any states that are degenerate with them. Those within 0.3 eV can differ, since a flatter band nearby can outweigh that state.", "The remaining notes are on the crystal's structure and ground state.", "The gap in r²SCAN+rVV10 is typically 20 to 30% too narrow, by our tests."], "caution": "Some of these results are doubtful; see the notes after them.", "structure": {"cell": {"a": 5.053, "b": 15.201, "c": 7.694, "beta": 104.6}, "sites": [["Mg", "2a", 0, 0, 0], ["H", "4e", 0.1728, 0.2316, 0.7984], ["H", "4e", 0.2797, 0.5246, 0.0901], ["H", "4e", 0.4403, 0.7384, 0.8597], ["S", "4e", 0.1345, 0.6664, 0.2486], ["S", "4e", 0.4195, 0.085, 0.7594], ["O", "4e", 0.0218, 0.1075, 0.1696], ["O", "4e", 0.0531, 0.2354, 0.3649], ["O", "4e", 0.2893, 0.6286, 0.1339], ["O", "4e", 0.2881, 0.0578, 0.8976], ["O", "4e", 0.2741, 0.0411, 0.5787], ["O", "4e", 0.2922, 0.5623, 0.6989], ["O", "4e", 0.3228, 0.7168, 0.4044], ["O", "4e", 0.3744, 0.1794, 0.7185]], "relaxed_in": "r²SCAN+rVV10", "starting_structure": "a calculated one from the Materials Project"}, "values": {"filled_shells": {"H 1s": {"electrons_per_atom": 0.4, "centre_eV": -8.29, "lower_mark_eV": -10.4, "upper_mark_eV": -3.8}, "S 3p": {"electrons_per_atom": 1.3, "centre_eV": -6.27, "lower_mark_eV": -8.9, "upper_mark_eV": -3.2}, "O 2p": {"electrons_per_atom": 4.9, "centre_eV": -2.9, "lower_mark_eV": -7.5, "upper_mark_eV": -0.3}}, "shares_within_0.3_eV_of_the_valence_band_top_percent": {"O 2p": 99, "the rest": 1}, "shares_within_0.3_eV_of_the_conduction_band_bottom_percent": {"H 1s": 27, "O 2p": 9, "the rest": 64}, "shares_of_the_highest_filled_state_percent": {"O 2p": 99, "the rest": 1}, "shares_of_the_lowest_empty_state_percent": {"H 1s": 27, "O 2p": 8, "the rest": 65}}, "ground_state": {"method": "r²SCAN+rVV10", "program": "our DFT code", "energy_above_hull_meV_per_atom": 0, "magnetic_order": "none"}, "notes_on_the_results": {"notes": ["What a shell has below the lowest energy that is counted, as in the 2s bands of N, O and F, is left out, so its count can be short. That limit may run through a band here, so the marks and centres of H 1s may depend on it.", "The rest of the states lies in shells that aren't named, such as most elements' outer s, or in no orbital, as between the atoms. At the conduction-band bottom it is so large that the named shells are a poor description. Most metals' empty p shells aren't projected on, so their neighbours' counts and shares take in part of that weight."]}, "run_times": {"this_property": ["Our DFT code, r²SCAN+rVV10 single point with density of states (54 atoms, 60 k-points, 384-point k-mesh for the density of states): 2.2 min on 16 vCPUs (AMD EPYC)."]}}